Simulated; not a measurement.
{"formula": "Zr3Ta", "space_group": "Cmcm", "property": "plasma frequency and Fermi velocity", "method": {"name": "r²SCAN", "program": "The DFT code and BoltzTraP2 26.3.1", "known_error": "In our tests on 28 metals, its plasma frequencies missed the measured ones by 13% in the median and were mostly too high, most of all in the magnets Fe and FeSn, at 1.7 and 2.6 times the measured."}, "notes": ["BoltzTraP2 interpolated the bands from 1358 irreducible k-points. The sums over the Fermi surface are at 300 K, without spin–orbit coupling. The plasma frequency is Drude's, unscreened. All electrons are taken to have one mean free path λ, which isn't calculated. Correlations that make electrons heavier are left out."], "structure": {"cell": {"a": 7.288, "b": 10.162, "c": 4.723}, "sites": [["Zr", "4c", 0, 0.155, 0.25], ["Zr", "8g", 0.2403, 0.3932, 0.25], ["Ta", "4c", 0, 0.6519, 0.25]], "relaxed_in": "r²SCAN", "starting_structure": "a calculated one from the Alexandria database"}, "values": {"plasma_frequency_eV": 3.84, "rms_fermi_velocity_1e5_m_per_s": 3.92, "resistivity_times_mean_free_path_1e-16_ohm_m2": 14.2, "lowest_plasma_frequency_eV": 3.67, "highest_plasma_frequency_eV": 4.14, "resistivity_times_mean_free_path_along_best_axis_1e-16_ohm_m2": 11.8, "resistivity_times_mean_free_path_along_worst_axis_1e-16_ohm_m2": 16.1}, "ground_state": {"method": "r²SCAN", "program": "dft", "energy_above_hull_meV_per_atom": 126, "magnetic_order": "none"}, "notes_on_the_results": {"notes": ["The plasma frequency is 4.14 eV along c, 3.71 along a and 3.67 along b, with a root mean square of 3.84. On their own k-mesh, these sums have 0.80 states per eV and atom at the Fermi level.", "The resistivity times λ is 11.8 × 10⁻¹⁶ Ω m² along c, 15.4 along a and 16.1 along b, with a harmonic mean of 14.2."]}, "run_times": {"this_property": ["r²SCAN single point with band energies (8 atoms, 240 k-points, bands at 90 k-points): 32 s on 4 vCPUs (Intel Xeon).", "r²SCAN single point with band energies, 6 runs (8 atoms, 240 k-points): from 7 s (bands at 200 k-points) to 24 s (bands at 320 k-points) on 16 vCPUs, summing to 1.8 min.", "BoltzTraP2, band interpolation and Boltzmann transport, 4 runs (8 atoms, 12 bands): from 4 s (90 irreducible k-points) to 10 s (1,358 irreducible k-points) on 4 vCPUs (AMD EPYC), summing to 23 s.", "Together these used 33 vCPU-minutes."]}}